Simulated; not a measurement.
{"series": "Pt(CH3)2(cod)* → Pt(CH2)(CH3)(cod)* + H* (cod is 1,5-cyclooctadiene, C8H12), on the clean faces of conductors", "what_changes": "the face", "about": "These values are gathered from the members' own records, and the series may have further members that aren't given here. A pair of members is compared in the methods that have both. The methods disagree on it if two put it in opposite orders, each by more than any stated margin, and it's otherwise too close to tell if one is within that margin. Signs are counted likewise. A percentage is null where the mean size is within the margin. Agreement between methods doesn't show that they're right.", "quantities": [{"quantity": "the reaction's energy, in eV", "methods_and_checks": ["Plane-wave PAW DFT. rev-vdW-DF2 made the structures and vibrations, from starts that learned potentials proposed, and r²SCAN+rVV10, optB88-vdW and RPBE are single points on those structures. optB88-vdW is close kin to rev-vdW-DF2, so their agreement shows little, and RPBE has no dispersion, so it binds large fragments too weakly. A star marks what is adsorbed. Each fragment is alone in its cell on a clean face, where a film that grows is crowded and rough. Energies are electronic, with no zero-point energy unless they say so. Against 9 binding energies of H, O and small molecules on Ru, Rh and Ir, derived from measurements, the mean absolute error was 0.33 eV (29% of the mean size) in rev-vdW-DF2, 0.49 (43%) in r²SCAN+rVV10, 0.33 (29%) in optB88-vdW and 0.29 (25%) in RPBE. In rev-vdW-DF2, all of them were too strong. RPBE's error is mostly that of NH₃ and two alkanes, which it binds too weakly or not at all. In rev-vdW-DF2, 7 differences between them of over 0.2 eV (0.61 on average) were 25% off, and 100% had the right sign. So rev-vdW-DF2 missed our pass mark (0.2 eV and 25%, with differences under 50% off and 85% right in sign). Trends between faces are barely tested. No measured case had a halogen, a precursor or a large ligand, or was on Mo or a compound. In all 26 whole reactions that were checked against tabulated enthalpies (of metal halides, carbonyls and RuO₄), all four methods put the way from the gaseous precursor to the film too far uphill, by a mean 1.6 to 1.9 eV a molecule (47% to 57% of the mean size). Their spread doesn't show this error, and how it's shared among the steps is unknown."], "members": [{"member": "Pt(111)", "note": "Pt(CH2)(CH3)(cod)* has a ring that lies on the slab, and holds its Pt by only one carbon, so it's well on the way to splitting.", "rev-vdW-DF2": -0.16, "r²SCAN+rVV10": -0.36, "optB88-vdW": -0.02, "RPBE": 0.12}, {"member": "PtSi(011)", "rev-vdW-DF2": -0.79, "r²SCAN+rVV10": -1.11, "optB88-vdW": -0.69, "RPBE": -0.63}], "agreement": {"margin": 0.05, "all methods but RPBE": {"on_each_member's_sign": {"agree": 1, "disagree": 0, "too_close_to_tell": 1}, "on_each_pair's_order": {"agree": 1, "disagree": 0}}, "all methods": {"on_each_member's_sign": {"agree": 1, "disagree": 1}, "on_each_pair's_order": {"agree": 1, "disagree": 0}}, "r²SCAN+rVV10 against rev-vdW-DF2": {"on_each_member's_sign": {"agree": 2, "disagree": 0}, "on_each_pair's_order": {"agree": 1, "disagree": 0}, "mean_difference": -0.26, "mean_absolute_difference_as_percent_of_the_mean_size": 54.7, "mean_absolute_difference_in_changes_between_members_as_percent_of_their_mean_size": 19.0}, "optB88-vdW against rev-vdW-DF2": {"on_each_member's_sign": {"agree": 1, "disagree": 0, "too_close_to_tell": 1}, "on_each_pair's_order": {"agree": 1, "disagree": 0}, "mean_difference": 0.12, "mean_absolute_difference_as_percent_of_the_mean_size": 25.3, "mean_absolute_difference_in_changes_between_members_as_percent_of_their_mean_size": 6.3}, "RPBE against rev-vdW-DF2": {"on_each_member's_sign": {"agree": 1, "disagree": 1}, "on_each_pair's_order": {"agree": 1, "disagree": 0}, "mean_difference": 0.22, "mean_absolute_difference_as_percent_of_the_mean_size": 46.3, "mean_absolute_difference_in_changes_between_members_as_percent_of_their_mean_size": 19.0}}}, {"quantity": "the barrier, as the rise from the reactants to the highest of them, the top and the products, in eV", "methods_and_checks": ["Plane-wave PAW DFT. rev-vdW-DF2 made the structures and vibrations, from starts that learned potentials proposed, and r²SCAN+rVV10, optB88-vdW and RPBE are single points on those structures. optB88-vdW is close kin to rev-vdW-DF2, so their agreement shows little, and RPBE has no dispersion, so it binds large fragments too weakly. A star marks what is adsorbed. Each fragment is alone in its cell on a clean face, where a film that grows is crowded and rough. Energies are electronic, with no zero-point energy unless they say so. Against 15 barriers of small molecules on Ru, Rh, Ir and NiAl, derived from measurements (three are those of functionals that match molecular beams, one of them RPBE), the mean absolute error was 0.41 eV (46% of the mean size) in rev-vdW-DF2, 0.50 (55%) in r²SCAN+rVV10, 0.35 (39%) in optB88-vdW and 0.16 (18%) in RPBE. On average rev-vdW-DF2 put the 7 from the gas 0.56 eV (77%) too low, the 5 splittings on the surface 0.29 eV (31%) too low and the 3 recombinations 0.28 eV (22%) too high. In rev-vdW-DF2, 29 differences between them of over 0.2 eV (0.87 on average) were 58% off, and 86% had the right sign. So rev-vdW-DF2 missed our pass mark (0.2 eV and 25%, with differences under 50% off and 85% right in sign). RPBE met it. Trends between faces are barely tested. No measured case had a halogen, a precursor or a large ligand, or was on Mo or a silicide. In all 26 whole reactions that were checked against tabulated enthalpies (of metal halides, carbonyls and RuO₄), all four methods put the way from the gaseous precursor to the film too far uphill, by a mean 1.6 to 1.9 eV a molecule (47% to 57% of the mean size). Their spread doesn't show this error, and how it's shared among the steps is unknown."], "members": [{"member": "Pt(111)", "note": "Pt(CH2)(CH3)(cod)* has a ring that lies on the slab, and holds its Pt by only one carbon, so it's well on the way to splitting. On PET-MAD the molecule broke as it landed in 38 of 112 tries, so it probably also has a faster way to split than this one.", "rev-vdW-DF2": 0.77, "r²SCAN+rVV10": 0.72, "optB88-vdW": 0.88, "RPBE": 0.89}, {"member": "PtSi(011)", "note": "On PET-MAD the molecule broke as it landed in 43 of 112 tries, so it probably also has a faster way to split than this one.", "rev-vdW-DF2": 1.26, "r²SCAN+rVV10": 1.29, "optB88-vdW": 1.25, "RPBE": 1.26}], "agreement": {"margin": 0.05, "all methods but RPBE": {"on_each_member's_sign": {"agree": 2, "disagree": 0}, "on_each_pair's_order": {"agree": 1, "disagree": 0}}, "all methods": {"on_each_member's_sign": {"agree": 2, "disagree": 0}, "on_each_pair's_order": {"agree": 1, "disagree": 0}}, "r²SCAN+rVV10 against rev-vdW-DF2": {"on_each_member's_sign": {"agree": 2, "disagree": 0}, "on_each_pair's_order": {"agree": 1, "disagree": 0}, "mean_difference": -0.01, "mean_absolute_difference_as_percent_of_the_mean_size": 3.9, "mean_absolute_difference_in_changes_between_members_as_percent_of_their_mean_size": 16.3}, "optB88-vdW against rev-vdW-DF2": {"on_each_member's_sign": {"agree": 2, "disagree": 0}, "on_each_pair's_order": {"agree": 1, "disagree": 0}, "mean_difference": 0.05, "mean_absolute_difference_as_percent_of_the_mean_size": 5.9, "mean_absolute_difference_in_changes_between_members_as_percent_of_their_mean_size": 24.5}, "RPBE against rev-vdW-DF2": {"on_each_member's_sign": {"agree": 2, "disagree": 0}, "on_each_pair's_order": {"agree": 1, "disagree": 0}, "mean_difference": 0.06, "mean_absolute_difference_as_percent_of_the_mean_size": 5.9, "mean_absolute_difference_in_changes_between_members_as_percent_of_their_mean_size": 24.5}}}]}